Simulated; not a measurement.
{"material": "amorphous Sb₃₂Ge₁₉Se₄₉", "family": "infrared chalcogenide glasses", "design": {"base": "Se", "second": "Sb", "second_percent": 32, "third": "Ge", "third_percent": 19, "fourth": null, "fourth_percent": 0}, "nominal_atomic_percent": {"Ge": 19.0, "Sb": 32.0, "Se": 49.0}, "method": "One cell of this glass, which learned potentials quenched from the melt and DFT then relaxed. One cell's values scatter about the glass's. The melts were cooled under a load, which was chosen to bring six trial glasses near their measured densities. So fast a quench leaves more disorder than a real glass has, and the composition may really crystallise or unmix. VASP then calculated the cells in r²SCAN+rVV10 at one k-point, without spin. A cell counts as relaxed if no force is over 0.15 eV/Å. A learned potential proposes how the ions follow a strain or a field, and directions in which it slides are pinned. That can leave one cell's modulus a fifth too high. The moduli are Voigt's averages, an upper bound. Neighbours are counted within 0.4 Å of the sum of their covalent radii but not across four-membered rings, and their means are over the atoms. The mean bond length averages each kind of bond's median. The formation energy is from the elements' crystals and molecules, whose runs had their own cutoff and k-meshes, with no correction. The electrons' responses are plain r²SCAN's. The spectrum is of independent electrons on a finer mesh, with the empty bands raised by HSE06's shift. Tauc's line is fitted where α is 100,000 to 400,000 per cm. The index is at 1550 nm, from that spectrum alone. The index leaves out the defects' absorption, below the Tauc gap or under 0.25 eV in r²SCAN. A nearly gapless cell's index can be a fifth from the others'.", "check_against_measurements": {"summary": "Against measurements on chalcogenide films and glasses, this method's mean error, and its root-mean-square error in a change, were: density 3% low and 4% (32 cases, and 1 with no value); Young's modulus 14% low and 20% (32 cases); index 7% high and 11% (18 cases); dielectric constant κ 4% high and 24% (8 cases, and 2 with no value); Tauc gap 22% low and 29% (27 cases). Over amorphous materials of all sorts, they were 1% high and 2% for 50 bond lengths, and 1% high and 13% for 53 coordination numbers. Between like materials the Tauc gap did no better than predicting no change. There were too few cases to judge dielectric constant κ. No formation energy or thermal conductivity was compared.", "properties": {"density": {"bar": "met", "least_change_taken_as_resolved": "10%"}, "Young's modulus": {"bar": "missed, with an error in a change of 20%, against a bar of 13% and 44% for predicting no change", "least_change_taken_as_resolved": "22%"}, "refractive index": {"bar": "missed, with an error in a change of 11%, against a bar of 3.5% and 22% for predicting no change", "least_change_taken_as_resolved": "13%"}, "mean bond length": {"bar": "missed, with an error in a change of 2.7% among films, against a bar of 2% and 22% for predicting no change", "least_change_taken_as_resolved": "4%"}, "mean coordination number": {"bar": "missed, with an error in a change of 13% (15% among films), against a bar of 10% and 69% for predicting no change", "least_change_taken_as_resolved": "17%"}}, "failed": {"Tauc gap, between like materials": "an error in a change of 29%, against a bar of 9% and 24% for predicting no change"}}, "atoms_in_the_cell": {"Ge": 19, "Sb": 32, "Se": 49}, "density_g_per_cm3": 5.104, "youngs_modulus_gpa": 20.766, "mean_coordination": 2.72, "mean_bond_length_angstrom": 2.587, "formation_energy_ev_per_atom": -0.105, "static_dielectric_constant": 22.792, "refractive_index": 3.875, "tauc_gap_ev": 0.641, "bulk_modulus_gpa": 17.127, "shear_modulus_gpa": 8.0, "electronic_dielectric_constant": 12.581, "hse06_gap_between_levels_at_gamma_ev": 0.643, "failures": [], "structure_from_the_learned_potential": {"cubic_cell_side_angstrom": 14.34, "positions_angstrom": {"Ge": [[2.228, 0.291, 10.647], [6.159, 5.336, 1.286], [7.64, 11.367, 14.079], [13.958, 5.898, 5.971], [3.279, 12.727, 2.784], [11.099, 10.202, 8.031], [9.867, 8.888, 0.962], [10.398, 12.511, 8.592], [1.615, 4.8, 14.075], [5.414, 6.514, 8.444], [2.674, 2.233, 7.756], [0.052, 11.669, 8.794], [2.505, 0.015, 4.564], [2.265, 12.885, 0.458], [8.225, 9.714, 2.627], [9.989, 1.555, 11.506], [6.152, 9.097, 6.096], [12.268, 7.048, 9.569], [10.873, 5.001, 6.751]], "Sb": [[12.578, 1.482, 8.776], [13.858, 8.323, 0.13], [8.832, 12.156, 3.553], [11.714, 12.05, 2.964], [5.247, 4.343, 5.391], [11.157, 12.736, 0.181], [7.626, 4.462, 11.553], [13.545, 1.315, 1.521], [9.643, 2.018, 5.828], [7.521, 7.689, 4.245], [0.275, 13.269, 5.485], [7.697, 9.493, 8.218], [7.176, 0.586, 8.827], [9.921, 6.412, 0.077], [2.223, 6.041, 3.019], [0.293, 7.214, 8.334], [2.33, 4.054, 5.282], [7.554, 0.204, 11.64], [1.703, 9.717, 5.575], [3.816, 10.24, 3.619], [5.754, 2.333, 12.43], [9.77, 5.678, 2.895], [1.039, 11.92, 12.349], [9.864, 1.792, 2.887], [7.2, 6.584, 13.5], [5.512, 9.154, 11.14], [3.91, 10.742, 9.178], [3.398, 7.895, 0.134], [4.292, 0.286, 6.535], [4.673, 1.446, 1.687], [13.434, 4.061, 10.928], [12.343, 0.224, 11.393]], "Se": [[0.802, 0.618, 8.391], [1.624, 6.88, 12.81], [3.9, 4.32, 0.463], [7.743, 6.92, 8.536], [4.236, 13.184, 9.992], [6.884, 1.889, 0.36], [0.985, 4.864, 9.378], [3.891, 9.982, 12.973], [3.489, 2.29, 10.059], [6.361, 10.006, 1.177], [13.319, 9.946, 7.272], [0.34, 11.181, 3.91], [0.537, 3.051, 12.871], [5.199, 4.2, 8.002], [13.427, 10.276, 12.794], [1.592, 9.403, 1.302], [1.903, 2.137, 3.568], [9.773, 3.564, 12.75], [8.17, 12.799, 7.748], [10.921, 5.109, 9.12], [5.423, 7.086, 2.842], [5.488, 11.226, 5.356], [9.473, 10.111, 13.253], [8.688, 4.435, 6.083], [7.707, 4.131, 2.762], [10.775, 8.873, 9.969], [5.889, 1.853, 5.12], [12.123, 0.461, 3.658], [4.278, 6.91, 10.474], [11.784, 13.85, 7.257], [3.007, 0.716, 14.072], [1.945, 12.076, 7.138], [9.523, 9.661, 6.31], [12.633, 6.364, 11.845], [8.605, 13.186, 1.058], [14.192, 13.206, 0.891], [9.349, 2.072, 9.196], [0.447, 7.525, 4.268], [1.578, 10.154, 10.264], [11.469, 3.749, 2.411], [11.309, 1.018, 0.215], [10.754, 12.561, 10.917], [11.694, 6.909, 5.72], [6.247, 12.305, 12.434], [12.044, 3.082, 5.988], [5.511, 13.397, 2.322], [0.221, 5.137, 1.642], [4.284, 7.684, 6.671], [11.963, 9.299, 2.034]]}}, "structure_relaxed_by_dft": {"cubic_cell_side_angstrom": 14.383, "positions_angstrom": {"Ge": [[2.62, 14.329, 10.717], [6.21, 4.92, 1.548], [7.604, 11.537, 14.098], [13.971, 5.952, 6.173], [3.272, 12.706, 2.828], [11.167, 10.24, 8.202], [9.898, 9.104, 0.858], [10.472, 12.568, 8.747], [1.582, 4.759, 13.884], [5.457, 6.49, 8.442], [2.738, 2.089, 7.783], [0.135, 11.724, 8.863], [2.372, 14.311, 4.55], [2.279, 12.824, 0.443], [8.311, 9.918, 2.608], [9.905, 1.593, 11.465], [6.309, 9.051, 6.03], [12.351, 7.061, 9.67], [10.838, 5.045, 6.812]], "Sb": [[12.91, 1.449, 8.704], [13.809, 8.395, 0.021], [8.662, 12.477, 3.47], [11.597, 12.385, 3.26], [5.143, 4.348, 5.361], [11.301, 12.656, 0.382], [7.533, 4.55, 11.684], [13.534, 1.325, 1.437], [9.601, 2.089, 5.75], [7.773, 7.744, 4.152], [0.193, 13.143, 5.562], [7.719, 9.527, 8.246], [7.121, 0.602, 8.874], [9.902, 6.634, 14.306], [2.186, 5.906, 3.022], [0.356, 7.327, 8.471], [2.196, 3.932, 5.276], [7.383, 0.376, 11.734], [1.709, 9.621, 5.524], [3.813, 10.179, 3.583], [5.553, 2.573, 12.611], [10.31, 5.96, 2.682], [0.803, 12.219, 12.482], [9.734, 2.152, 2.795], [7.093, 6.426, 13.823], [5.616, 9.05, 11.223], [3.948, 10.566, 9.216], [3.348, 7.869, 0.12], [4.314, 0.171, 6.4], [4.531, 1.559, 1.686], [13.523, 4.022, 10.792], [12.359, 0.395, 11.422]], "Se": [[0.961, 0.382, 8.57], [1.591, 6.925, 12.761], [3.821, 4.36, 0.124], [7.782, 6.944, 8.64], [4.474, 13.062, 9.675], [6.822, 2.103, 0.471], [1.085, 4.895, 9.352], [4.003, 9.942, 13.029], [3.778, 1.997, 10.066], [6.391, 10.156, 1.196], [13.367, 9.947, 7.423], [0.148, 11.045, 3.992], [0.509, 2.962, 12.763], [5.085, 4.199, 8.003], [13.41, 10.318, 12.678], [1.504, 9.383, 1.257], [1.778, 2.029, 3.5], [9.595, 3.487, 12.886], [8.214, 12.801, 7.947], [10.993, 5.138, 9.187], [5.641, 7.057, 2.905], [5.476, 11.155, 5.357], [9.38, 10.27, 13.173], [8.596, 4.427, 6.372], [8.225, 4.446, 2.943], [10.833, 8.86, 10.115], [5.837, 1.86, 5.046], [12.213, 0.581, 3.657], [4.265, 6.9, 10.459], [11.695, 13.975, 7.324], [3.029, 0.587, 14.047], [1.988, 11.959, 7.1], [9.604, 9.703, 6.455], [12.682, 6.218, 11.909], [8.651, 13.354, 0.943], [14.223, 13.192, 0.921], [9.131, 2.259, 9.286], [0.401, 7.392, 4.234], [1.663, 10.375, 10.494], [11.734, 3.744, 2.347], [11.326, 0.896, 0.144], [10.993, 12.632, 11.052], [11.718, 7.021, 5.943], [6.232, 12.474, 12.405], [12.005, 3.137, 5.989], [5.433, 13.566, 2.362], [0.293, 4.951, 1.51], [4.431, 7.658, 6.605], [12.035, 9.553, 1.834]]}}, "run_times": ["melt and quench on a learned NEP in LAMMPS, and an anneal on PET-MAD-S 1.6, 6 runs (100 atoms): 830 to 1,488 s each on 4 vCPUs (AMD EPYC, Intel Xeon).", "r²SCAN+rVV10 relaxation in VASP, 6 runs (100 atoms): 515 to 1,425 s each on 16 vCPUs (AMD EPYC, Intel Xeon).", "r²SCAN response to a field in VASP, 4 runs (100 atoms): 2,465 to 5,102 s each on 16 vCPUs (AMD EPYC).", "r²SCAN+rVV10 force constants in VASP, 4 runs (100 atoms): 376 to 771 s each on 16 vCPUs (AMD EPYC, Intel Xeon).", "r²SCAN+rVV10 elastic constants in VASP, 6 runs (100 atoms): 864 to 2,098 s each on 16 vCPUs (AMD EPYC, Intel Xeon).", "HSE06 levels in VASP, 4 runs (100 atoms): 181 to 367 s each on 16 vCPUs (AMD EPYC).", "r²SCAN optical spectrum in VASP, 4 runs (100 atoms): 564 to 809 s each on 16 vCPUs (AMD EPYC)."]}